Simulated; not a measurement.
{"formula": "Nb2Co21B6", "space_group": "Fm-3m", "property": "magnetocrystalline anisotropy and orbital moments", "method": {"name": "r²SCAN with spin–orbit coupling, by second variation with a local stand-in for r²SCAN's exchange–correlation kernel in the spins' response", "program": "dft", "known_error": "We haven't tested its orbital moments against measurements."}, "notes": ["Orbital moments are means over a site's atoms, within atomic spheres, in second variation, and positive where parallel to the atom's spin.", "The finest k-mesh has 125 points, with 159 empty bands and a smearing of 0.1 eV.", "An element's sites are numbered as they come in the structure.", "The remaining notes are on the crystal's structure and ground state.", "r²SCAN puts the magnetic metals Cr, Fe and Co too low in energy beside many of their compounds, so one that has been made can seem unstable, most of all where that element is among its competing phases.", "r²SCAN can give a metal moments that are too large, or that the real one lacks, and can choose the wrong order."], "structure": {"cell": {"a": 10.455}, "sites": [["Nb", "8c", 0.25, 0.25, 0.25], ["Co", "4a", 0, 0, 0], ["Co", "32f", 0.3834, 0.3834, 0.3834], ["Co", "48h", 0, 0.1713, 0.1713], ["B", "24e", 0.2743, 0, 0]], "relaxed_in": "r²SCAN", "starting_structure": "a calculated one from the Materials Project"}, "values": {"anisotropy_constant_MJ_per_m3": null, "spin_magnetisation_T": 1.02, "orbital_moments_μB": {"spins along a": {"Nb": -0.006, "Co1": 0.087, "Co2": 0.028, "Co3": 0.063}}}, "ground_state": {"method": "r²SCAN", "program": "dft", "energy_above_hull_meV_per_atom": 22, "magnetic_order": "ferromagnetic"}, "notes_on_the_results": {"notes": ["Spin–orbit coupling is added to the collinear state by second variation. In r²SCAN the spin moments within atomic spheres are Nb −0.24, Co1 2.10, Co2 0.77, Co3 1.62, B −0.08 μB.", "The crystal and its order are cubic, so to second order in the coupling no direction is favoured. The fourth-order constant that is left isn't calculated. In a metal it is usually some hundredths of a MJ/m³, but can be much more where an atom has a large orbital moment."]}, "run_times": {"this_property": ["r²SCAN single point with force-theorem magnetic anisotropy (29 atoms, 5×5×5 k-mesh, spin-polarised): 5.1 min on 16 vCPUs (AMD EPYC)."]}}